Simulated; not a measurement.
{"material": "amorphous SiO₂/largely crystalline HfO₂ with an oxide layer of 75% Zr and 25% La", "family": "dipole layers between amorphous silica and largely crystalline hafnia", "design": {"dopant": "La", "codopant": "Zr", "share": 75}, "added_cations_1e14_per_cm2": {"La": 1.81, "Zr": 5.44}, "method": "Learned potentials made this structure. NEP89 quenched the two films, and PET-MAD relaxed them, and then, with every mass set to 25 u, melted the middle of the stack at 5000 K, held it at 3200 K for 4.5 ps, cooled it to 1400 K in 9 ps and then to 100 K, and relaxed it. r²SCAN at 500 eV (PAW, Γ point, dipole correction) then relaxed it for up to 12 steps, towards 0.12 eV/Å. Atoms tagged 0 stayed where the potentials put them, and those tagged 2 moved as one body. The undoped stacks' and crystalline oxides' values were calculated beforehand in the DFT code, with the same PAW files. A threshold shift is the vacuum step of a blank, which is the same stack with a layer of HfO₂, less this stack's.", "check_against_measurements": "This method missed its check: for six elements, differences between mean shifts were 0.32 V off, where 0.25 was allowed and predicting no change gives 0.44. That supports a large change's direction, and not its size. The other quantities are unchecked. No measured shift was compared for Zr.", "limits": "There is no silicon channel, gate metal or fixed charge, and the layer was put at the interface by hand. The potentials have no explicit long-range electrostatics. PET-MAD's energies favour large dipoles more than r²SCAN's do, so it probably exaggerates differences between layers. The slab's free faces can set its gap. The melt's height is fixed by an assumed volume for each oxide, which the added thickness mostly repeats.", "note": "This is one small glass. Its step scatters from glass to glass by 0.6 to 1.2 V, depending on the layer, so only the mean of many is a prediction. A state's shares are as the DFT code divides it among the atoms, and another division would give other shares.", "zero_of_the_shifts": "The blank only adds HfO₂ to HfO₂, which should shift nothing, yet its vacuum step lies 0.26 ± 0.05 V from that of the stack with no layer, for an unknown cause. So the zero of these shifts is unsure by about that much, and those from the blank were mostly more negative than the measured ones. This layer's mean shift is negative from the blank and positive from the stack with no layer, so the calculation doesn't show which way it moves a threshold.", "threshold_shift_of_all_cells_V": {"mean": -0.254, "standard_error": 0.067, "cells": 128, "mean_from_the_stack_with_no_layer": 0.01}, "r2SCAN": {"vacuum_step_hafnia_less_silica_eV": -1.885, "slab_gap_eV": 4.091, "highest_filled_state_shares": {"O": 0.95, "Si": 0.01, "Hf": 0.02, "Zr": 0.02, "La": 0.0}, "lowest_empty_state_shares": {"O": 0.42, "Si": 0.0, "Hf": 0.51, "Zr": 0.05, "La": 0.02}, "threshold_shift_V": 0.241, "largest_force_left_eV_per_angstrom": 0.57, "dopants": {"La": {"effective_coordination_number": 4.8, "oxygen_bond_angstrom": 2.366, "share_of_its_oxygens_on_Si": 0.11, "share_of_its_oxygens_on_Hf": 0.44}, "Zr": {"effective_coordination_number": 5.18, "oxygen_bond_angstrom": 2.079, "share_of_its_oxygens_on_Si": 0.42, "share_of_its_oxygens_on_Hf": 0.46}}, "Si_O_Si_bridges": 43, "oxygens_on_one_Si": 11, "O_O_bonds": 0}, "structure_from_the_learned_potentials": {"cell_angstrom": [10.5, 10.5, 29.0], "elements": "O O O O O O Si Si Si O O O Si O Si Si Si Si O O O O O Si O O O Si O O Si O O O Si O O O Si O O Si O O O O O Si Si O Si O O O O O Si O O Si O Si O Si Si Si O O Si O O O O Hf Hf O Hf Hf O O Hf O O O Hf O O O O O O O Hf O Hf O O O O O Hf Hf O O O Hf Hf Hf O Hf O Hf O O O Hf O Hf O O O O O Hf O O O O O Hf O O Hf O Hf O O O Hf O O Hf Hf O O Zr O O O O O Zr O La O O O Zr La Zr O Zr Zr O O O O", "tags": "11001100000011010001100001110101101101101100000100001011100001010101011112222112122221212122212121222122211211112112121221211112221211111111221211111111111111111111111", "positions_angstrom": [[0.459, 9.359, 9.757], [0.684, 3.208, 10.744], [2.245, 6.961, 5.82], [9.739, 0.756, 5.033], [3.906, 1.724, 14.669], [6.347, 10.356, 10.352], [4.377, 3.445, 6.601], [8.325, 4.834, 6.381], [2.793, 5.748, 6.748], [3.972, 4.904, 5.969], [1.731, 2.239, 8.671], [9.006, 8.667, 5.361], [3.489, 0.503, 11.085], [3.858, 9.395, 11.492], [6.05, 4.673, 8.609], [6.381, 0.623, 11.777], [5.438, 9.182, 6.437], [8.047, 7.608, 6.158], [8.058, 1.578, 6.804], [3.194, 2.309, 10.976], [1.862, 0.378, 11.307], [2.16, 9.079, 7.57], [0.265, 2.458, 6.61], [9.608, 6.411, 8.392], [4.755, 3.789, 8.161], [6.892, 3.791, 9.666], [3.834, 7.42, 13.24], [0.818, 9.663, 11.306], [3.973, 8.956, 5.762], [10.424, 5.082, 12.31], [6.451, 1.424, 6.681], [4.794, 1.042, 12.129], [1.839, 3.376, 13.093], [10.213, 9.863, 7.24], [9.105, 5.772, 11.614], [7.936, 4.642, 11.821], [1.187, 9.284, 5.163], [5.328, 5.851, 9.465], [3.302, 0.31, 15.232], [9.506, 5.06, 7.494], [9.365, 6.101, 9.992], [0.434, 3.536, 12.318], [5.422, 9.258, 8.08], [1.712, 4.614, 7.22], [3.032, 2.526, 6.487], [6.487, 8.022, 6.031], [5.645, 2.652, 5.969], [3.68, 5.922, 9.541], [9.346, 2.083, 5.944], [3.34, 6.514, 8.06], [2.411, 8.58, 6.034], [6.914, 4.845, 7.228], [1.936, 3.503, 16.228], [8.411, 7.38, 7.767], [10.181, 9.969, 12.421], [7.219, 2.057, 11.678], [2.122, 3.086, 10.029], [0.404, 7.352, 8.163], [8.251, 6.157, 5.444], [1.647, 2.975, 7.242], [6.047, 0.08, 5.878], [3.194, 8.011, 11.896], [5.942, 1.275, 8.214], [6.814, 3.621, 11.289], [10.173, 9.781, 5.619], [5.395, 0.03, 9.061], [8.738, 3.546, 5.46], [3.907, 0.402, 9.515], [0.667, 8.96, 8.184], [3.965, 4.302, 14.502], [2.805, 4.569, 9.839], [2.324, 10.218, 14.131], [7.347, 6.754, 18.021], [2.071, 4.466, 22.435], [9.068, 4.46, 22.441], [0.319, 0.325, 22.143], [0.324, 7.05, 23.536], [7.197, 8.023, 19.666], [5.605, 9.408, 20.259], [7.322, 5.575, 22.156], [9.077, 0.232, 18.77], [7.322, 0.326, 22.15], [5.573, 5.906, 23.967], [0.303, 3.046, 21.952], [3.82, 1.797, 23.536], [9.013, 4.217, 20.291], [2.069, 0.657, 23.953], [7.536, 1.607, 14.866], [5.568, 3.094, 23.92], [2.015, 9.546, 20.311], [2.079, 8.35, 23.899], [3.838, 8.299, 21.948], [0.315, 1.798, 23.535], [2.103, 4.18, 20.371], [3.829, 7.052, 23.535], [7.379, 4.132, 18.231], [9.075, 8.347, 23.913], [0.269, 4.402, 18.427], [2.075, 5.91, 23.959], [2.063, 3.096, 23.902], [5.574, 9.711, 22.431], [0.354, 8.127, 19.885], [9.071, 0.652, 23.961], [3.824, 0.326, 22.141], [5.579, 8.348, 23.911], [7.318, 2.931, 19.867], [5.651, 0.318, 18.414], [5.574, 4.461, 22.444], [5.436, 1.738, 19.762], [3.881, 3.272, 19.823], [0.202, 1.508, 18.055], [4.007, 3.231, 16.137], [5.566, 0.651, 23.959], [2.311, 1.832, 19.491], [2.018, 7.188, 19.253], [7.318, 1.798, 23.543], [5.642, 4.198, 20.365], [9.07, 9.711, 22.434], [3.77, 6.664, 16.936], [9.077, 5.904, 23.965], [3.828, 3.047, 21.954], [1.839, 7.695, 15.279], [3.826, 5.574, 22.151], [1.966, 0.181, 18.475], [7.535, 1.506, 18.172], [4.037, 4.189, 18.024], [5.246, 1.678, 16.978], [9.062, 3.095, 23.919], [7.316, 3.044, 21.958], [2.072, 9.716, 22.428], [9.038, 9.441, 20.313], [0.32, 5.572, 22.15], [3.775, 8.215, 19.809], [9.743, 6.147, 16.683], [0.401, 3.021, 19.808], [9.158, 1.705, 20.094], [10.388, 0.652, 14.979], [7.334, 9.538, 18.329], [0.414, 2.201, 16.131], [9.212, 6.97, 19.692], [0.318, 8.297, 21.95], [7.326, 7.052, 23.542], [8.965, 5.418, 18.364], [7.328, 8.296, 21.953], [5.931, 4.193, 16.138], [8.848, 0.919, 13.526], [8.732, 6.978, 12.595], [3.268, 6.954, 10.69], [7.263, 10.314, 12.828], [3.818, 9.752, 18.415], [0.258, 9.48, 18.352], [4.028, 7.738, 15.183], [5.913, 6.97, 15.653], [8.245, 6.918, 14.819], [5.378, 3.886, 11.967], [1.541, 8.361, 12.12], [9.246, 3.194, 16.274], [7.263, 2.686, 16.438], [1.571, 5.825, 16.955], [0.676, 9.058, 14.222], [5.291, 7.015, 19.349], [3.84, 3.055, 12.966], [5.59, 5.86, 17.39], [9.419, 8.704, 14.984], [9.819, 2.546, 12.952], [2.37, 0.765, 16.55], [4.364, 9.662, 15.645]]}, "structure_after_r2SCAN": {"cell_angstrom": [10.5, 10.5, 29.0], "elements": "O O O O O O Si Si Si O O O Si O Si Si Si Si O O O O O Si O O O Si O O Si O O O Si O O O Si O O Si O O O O O Si Si O Si O O O O O Si O O Si O Si O Si Si Si O O Si O O O O Hf Hf O Hf Hf O O Hf O O O Hf O O O O O O O Hf O Hf O O O O O Hf Hf O O O Hf Hf Hf O Hf O Hf O O O Hf O Hf O O O O O Hf O O O O O Hf O O Hf O Hf O O O Hf O O Hf Hf O O Zr O O O O O Zr O La O O O Zr La Zr O Zr Zr O O O O", "tags": "11001100000011010001100001110101101101101100000100001011100001010101011112222112122221212122212121222122211211112112121221211112221211111111221211111111111111111111111", "positions_angstrom": [[0.442, 9.384, 9.733], [0.728, 3.144, 10.845], [2.245, 6.961, 5.82], [9.739, 0.756, 5.033], [4.337, 2.221, 14.366], [6.443, 10.339, 10.322], [4.377, 3.445, 6.601], [8.325, 4.834, 6.381], [2.793, 5.748, 6.748], [3.972, 4.904, 5.969], [1.731, 2.239, 8.671], [9.006, 8.667, 5.361], [3.59, 0.563, 11.058], [3.959, 9.454, 11.443], [6.05, 4.673, 8.609], [6.471, 0.666, 11.715], [5.438, 9.182, 6.437], [8.047, 7.608, 6.158], [8.058, 1.578, 6.804], [3.24, 2.411, 10.968], [1.964, 0.457, 11.116], [2.16, 9.079, 7.57], [0.265, 2.458, 6.61], [9.608, 6.411, 8.392], [4.755, 3.789, 8.161], [6.987, 3.825, 9.609], [3.838, 7.556, 13.22], [0.883, 9.799, 11.216], [3.973, 8.956, 5.762], [10.56, 5.11, 12.309], [6.451, 1.424, 6.681], [4.907, 1.129, 12.018], [1.729, 3.338, 13.373], [10.213, 9.863, 7.24], [9.24, 5.789, 11.591], [8.114, 4.626, 11.783], [1.187, 9.284, 5.163], [5.312, 5.828, 9.49], [3.69, 0.818, 14.901], [9.506, 5.06, 7.494], [9.451, 6.092, 9.98], [0.424, 3.527, 12.397], [5.422, 9.258, 8.08], [1.712, 4.614, 7.22], [3.032, 2.526, 6.487], [6.487, 8.022, 6.031], [5.645, 2.652, 5.969], [3.669, 5.952, 9.545], [9.346, 2.083, 5.944], [3.34, 6.514, 8.06], [2.411, 8.58, 6.034], [6.914, 4.845, 7.228], [2.198, 4.057, 16.071], [8.411, 7.38, 7.767], [10.32, 10.284, 12.308], [7.352, 2.064, 11.59], [2.112, 3.097, 10.023], [0.404, 7.352, 8.163], [8.251, 6.157, 5.444], [1.647, 2.975, 7.242], [6.047, 0.08, 5.878], [3.222, 8.109, 11.854], [5.942, 1.275, 8.214], [6.999, 3.628, 11.217], [10.173, 9.781, 5.619], [5.447, 0.023, 9.059], [8.738, 3.546, 5.46], [3.98, 0.474, 9.492], [0.667, 8.96, 8.184], [3.955, 4.752, 14.128], [2.762, 4.613, 9.882], [2.712, 10.66, 13.815], [7.629, 7.382, 17.612], [2.38, 5.127, 22.002], [9.377, 5.12, 22.008], [0.628, 0.985, 21.71], [0.634, 7.71, 23.103], [7.522, 8.7, 19.251], [5.924, 10.076, 19.841], [7.632, 6.236, 21.723], [9.416, 0.926, 18.301], [7.632, 0.987, 21.717], [5.883, 6.566, 23.534], [0.613, 3.707, 21.519], [4.13, 2.457, 23.103], [9.247, 4.885, 19.876], [2.378, 1.317, 23.52], [7.73, 1.728, 14.926], [5.877, 3.755, 23.488], [2.311, 10.197, 19.877], [2.389, 9.01, 23.466], [4.148, 8.959, 21.515], [0.625, 2.458, 23.102], [2.423, 4.814, 19.94], [4.138, 7.712, 23.102], [7.626, 4.787, 17.798], [9.384, 9.007, 23.48], [0.52, 5.073, 18.092], [2.384, 6.57, 23.526], [2.372, 3.757, 23.469], [5.884, 10.372, 21.998], [0.651, 8.812, 19.463], [9.38, 1.312, 23.528], [4.133, 0.987, 21.708], [5.888, 9.008, 23.478], [7.608, 3.585, 19.459], [5.956, 0.935, 18.064], [5.883, 5.121, 22.011], [5.742, 2.369, 19.422], [4.191, 3.872, 19.432], [0.538, 2.168, 17.586], [4.235, 3.784, 15.838], [5.875, 1.312, 23.526], [2.631, 2.465, 19.076], [2.294, 7.801, 18.917], [7.628, 2.458, 23.11], [5.947, 4.859, 19.926], [9.379, 10.371, 22.001], [4.084, 7.383, 16.804], [9.387, 6.565, 23.532], [4.138, 3.708, 21.522], [2.095, 8.383, 15.271], [4.136, 6.234, 21.718], [2.24, 0.844, 18.018], [7.808, 2.173, 17.831], [4.334, 4.855, 17.655], [5.47, 2.335, 16.713], [9.371, 3.755, 23.486], [7.626, 3.705, 21.525], [2.382, 10.376, 21.995], [9.367, 10.136, 19.875], [0.63, 6.233, 21.717], [4.059, 8.832, 19.358], [10.037, 6.777, 16.331], [0.744, 3.615, 19.348], [9.508, 2.365, 19.663], [10.782, 0.947, 14.947], [7.656, 10.188, 17.899], [0.693, 2.839, 15.42], [9.502, 7.647, 19.293], [0.628, 8.958, 21.517], [7.636, 7.712, 23.11], [9.232, 6.073, 18.016], [7.638, 8.956, 21.52], [6.136, 4.762, 15.706], [8.888, 0.826, 13.622], [8.868, 7.053, 12.49], [3.255, 7.002, 10.686], [7.258, 10.352, 12.845], [4.117, 10.382, 18.018], [0.569, 10.11, 17.9], [4.296, 8.31, 14.996], [6.116, 7.472, 15.358], [8.395, 7.468, 14.631], [5.576, 3.971, 11.885], [1.607, 8.554, 12.108], [9.493, 3.775, 15.815], [7.534, 3.302, 16.081], [1.891, 6.367, 16.709], [0.957, 9.636, 14.18], [5.646, 7.666, 19.037], [3.947, 3.376, 12.756], [5.863, 6.404, 17.137], [9.474, 9.389, 14.631], [9.813, 2.634, 13.133], [2.772, 1.378, 16.146], [4.787, 10.224, 15.337]]}, "run_times": ["melt and quench of 2 cells with the learned potential PET-MAD, 64 runs (167 atoms): 2,457 to 5,868 s each on 4 vCPUs (AMD EPYC, Intel Xeon).", "r²SCAN relaxation, 128 runs (167 atoms): 83 to 925 s each on 16 vCPUs (AMD EPYC, Intel Xeon).", "HSE06 single point, 4 runs (167 atoms): 431 to 597 s each on 16 vCPUs (AMD EPYC)."]}